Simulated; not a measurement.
{"formula": "Ag2BeSiSe4", "space_group": "I-4", "property": "Seebeck coefficient against doping and temperature", "of": {"carriers": "electrons"}, "method": {"name": "Boltzmann equation at a constant relaxation time, on r²SCAN's bands with spin–orbit coupling", "program": "The DFT code and BoltzTraP2 26.3.1", "known_error": "In our only tests with gaps over 1 eV in r²SCAN, on three oxides and TiCoSb, whose gaps reach 2.2 eV, it fell short of all 14 measured coefficients, typically by a third."}, "notes": ["BoltzTraP2 interpolated the bands from 302 k-points that symmetry leaves distinct, and misses further points near the edges by about 2 meV.", "Each mass is that of one parabolic band with as many electrons and the same conductivity or Seebeck coefficient.", "The values without an axis are for grains of all orientations side by side.", "While one sign of carrier conducts, the coefficient depends on how the relaxation time changes with energy, and not on its length. The second set of values has scattering in proportion to the density of states, which in doped crystals missed measurements by more, nearly always falling short, and sometimes had the wrong sign.", "Doping only moves the Fermi level in the static crystal's bands, which is crude at 10²¹ per cm³. Phonon drag and polarons are left out, and whether the crystal can be so doped or so heated isn't calculated.", "The remaining notes are on the crystal's structure and ground state.", "r²SCAN puts Cu's and Ag's filled d levels too high, so such a compound's gap is typically 0.6 to 1.1 eV too narrow, and can close."], "caution": "Some of these results are doubtful; see the notes after them.", "structure": {"cell": {"a": 5.907, "c": 10.243}, "sites": [["Ag", "2a", 0, 0, 0], ["Ag", "2c", 0, 0.5, 0.25], ["Be", "2b", 0, 0, 0.5], ["Si", "2d", 0, 0.5, 0.75], ["Se", "8g", 0.1946, 0.2484, 0.6219]], "relaxed_in": "r²SCAN", "starting_structure": "a calculated one from the Alexandria database"}, "values": {"net_doping_per_cm3": [1e+18, 1e+19, 1e+20, 1e+21], "seebeck_coefficient_microvolt_per_K": {"300 K": [-272, -106, -28, null], "600 K": [-363, -179, -64, null], "900 K": [-424, -235, -106, null]}, "seebeck_coefficient_with_scattering_by_density_of_states_microvolt_per_K": {"300 K": [-221, -69, -5, null], "600 K": [-307, -126, -7, null], "900 K": [-358, -169, -20, null]}, "seebeck_coefficient_by_axis_microvolt_per_K": {"a": {"300 K": [-272, -106, -29, null], "600 K": [-364, -179, -65, null], "900 K": [-426, -236, -109, null]}, "c": {"300 K": [-272, -106, -28, null], "600 K": [-362, -178, -61, null], "900 K": [-422, -232, -99, null]}}, "conductivity_over_relaxation_time_1e18_per_ohm_m_s": {"300 K": [0.15, 1.4, 10, null], "600 K": [0.14, 1.3, 10, null], "900 K": [0.13, 1.2, 9.3, null]}, "conductivity_over_relaxation_time_by_axis_1e18_per_ohm_m_s": {"a": {"300 K": [0.15, 1.4, 11, null], "600 K": [0.14, 1.4, 10, null], "900 K": [0.13, 1.2, 9.5, null]}, "c": {"300 K": [0.15, 1.4, 10, null], "600 K": [0.14, 1.3, 9.8, null], "900 K": [0.13, 1.2, 8.9, null]}}, "fermi_level_above_the_conduction_band_bottom_eV": {"300 K": [-0.01, 0.09, 0.36, null], "600 K": [-0.09, 0.06, 0.35, null], "900 K": [-0.19, 0.01, 0.31, null]}, "conductivity_mass_in_electron_masses": {"300 K": [0.19, 0.2, 0.27, null], "600 K": [0.2, 0.21, 0.28, null], "900 K": [0.22, 0.23, 0.3, null]}, "seebeck_mass_in_electron_masses": {"300 K": [0.18, 0.18, 0.2, null], "600 K": [0.18, 0.18, 0.23, null], "900 K": [0.19, 0.2, 0.28, null]}, "highest_power_factor_over_relaxation_time_1e10_W_per_m_K2_s": {"300 K": 1.8, "600 K": 7.9, "900 K": 18}, "doping_at_that_power_factor_per_cm3": {"300 K": 2e+20, "600 K": 2e+20, "900 K": 3e+20}, "seebeck_coefficient_at_that_power_factor_microvolt_per_K": {"300 K": -32, "600 K": -65, "900 K": -95}, "with_a_coefficient_of_at_least_100_microvolt_per_K": {"highest_power_factor_over_relaxation_time_1e10_W_per_m_K2_s": {"300 K": 1.7, "600 K": 4.5, "900 K": 12}, "doping_at_that_power_factor_per_cm3": {"300 K": 6e+18, "600 K": 2e+19, "900 K": 1e+20}, "seebeck_coefficient_at_that_power_factor_microvolt_per_K": {"300 K": -134, "600 K": -135, "900 K": -100}}, "gap_of_these_bands_eV": 1.85}, "ground_state": {"method": "r²SCAN", "program": "dft", "energy_above_hull_meV_per_atom": 17, "magnetic_order": "none"}, "notes_on_the_results": {"notes": ["The bands have a gap of 1.85 eV, against a gap of 1.89 eV without spin–orbit coupling.", "Within 0.3 eV of their bottom, the conduction bands have minima at Γ (one valley).", "A null Seebeck coefficient at one doping is where the Fermi level would lie over 0.5 eV beyond the gap, which wasn't calculated.", "The highest power factor is sought among the dopings of 10¹⁷ to 10²¹ per cm³ that give the coefficient the carriers' own sign, and leave the Fermi level within 0.5 eV of the gap. At 300, 600 and 900 K it is still rising at one of those limits. At 300, 600 and 900 K its coefficient is under 100 μV/K in size, so the carriers' own conduction of heat would leave a poor thermoelectric."]}, "run_times": {"this_property": ["r²SCAN+SOC single point with band energies, 3 runs (8 atoms, 4×4×4 k-mesh): from 15 s (bands at 39 k-points) to 37 s (bands at 138 k-points) on 16 vCPUs (AMD EPYC), summing to 89 s.", "r²SCAN+SOC single point with band energies (8 atoms, 4×4×4 k-mesh, bands at 3 k-points): 13 s on 4 vCPUs (AMD EPYC).", "BoltzTraP2, band interpolation and Boltzmann transport (8 atoms, 12 bands, 302 irreducible k-points): 21 s on 4 vCPUs (AMD EPYC).", "BoltzTraP2, band interpolation and search for valleys (8 atoms, 12 bands, 302 irreducible k-points): 17 s on 4 vCPUs (AMD EPYC).", "Together these used 27 vCPU-minutes."]}}